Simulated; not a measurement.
{"formula": "LaSeF", "space_group": "P6_3/mmc", "property": "point defect", "of": {"defect": "F vacancy"}, "method": {"name": "r²SCAN supercell at one k-point, searched from several starting structures in PBEsol, corrected for its size, and set against HSE06's band edges", "program": "VASP 6.6.1, with our DFT code for the band edges and the permittivity, and pydefect 0.10.1 for the correction", "known_error": "Seven anion vacancies' levels were 0.6 eV from measured ones on average; formation energies were 0.5 eV off for Schottky and Frenkel pairs, nearly all in halides, and a like calculation of neutral oxygen vacancies was 0.8 eV off."}, "notes": ["Charges from +1 to −1 were calculated, in a supercell of 48 atoms whose images lie 11.0 Å apart. There, at one mean-value k-point, away from Γ, VASP relaxed five defect structures with PBEsol, and then, with r²SCAN, the best at each charge that the defect held. A relaxation stops, often at its first step in the second functional, once it is predicted to gain under 4 meV more in the first or 8 meV in the second, and that gain is counted. One that runs out of steps may have up to 50 meV left. The size correction (after Kumagai and Oba) uses a static permittivity of 18 to 21 by axis.", "The remaining notes are on the crystal's structure and ground state.", "The gap in r²SCAN is typically 20 to 30% too narrow, by our tests."], "caution": "Some of these results are doubtful; see the notes after them.", "structure": {"cell": {"a": 4.223, "c": 8.247}, "sites": [["La", "2c", "1/3", "2/3", 0.25], ["Se", "2a", 0, 0, 0], ["F", "2d", "1/3", "2/3", 0.75]], "relaxed_in": "r²SCAN", "starting_structure": "a calculated one from the Materials Project"}, "values": {"host_band_gap_eV": 2.63, "stable_charges": [1, 0], "transition_levels": [{"charges": "+1/0", "above_valence_band_eV": 2.52, "below_conduction_band_eV": 0.1}], "formation_energy_with_fermi_level_at_valence_band_top_eV": {"+1": -2.24, "0": 0.28}, "formation_energy_with_fermi_level_in_mid_gap_eV": -0.92, "growth_for_these_energies": {"favours_the_defect": "most", "chemical_potentials_from_elements_at_0_K_eV": {"F": -5.53}, "in_equilibrium_with": ["solid LaSe from the Materials Project"]}, "opposite_growth": {"chemical_potentials_from_elements_at_0_K_eV": {"F": -4.13}, "in_equilibrium_with": ["solid La₂SeF₄ (structure by analogy)", "solid LaSe₂ from the Materials Project"], "adds_to_formation_energy_eV": 1.4}, "unpaired_electrons": {"+1": 0, "0": 1}}, "ground_state": {"method": "r²SCAN", "program": "our DFT code", "energy_above_hull_meV_per_atom": 0, "magnetic_order": "none"}, "notes_on_the_results": {"notes": ["Aligned by the mean electrostatic potential, HSE06's valence-band top lies 0.30 eV below r²SCAN's, and its conduction-band bottom 0.17 eV above r²SCAN's, whose gap is 2.16 eV with the supercell's settings. Unless it is said below, a deep level stays put while those edges move, so its depth changes by that edge's shift.", "At a charge of +1, its 3 nearest La (at first 2.44 Å away) move about 0.15 Å outwards. At a charge of 0, with one unpaired electron and 82% of the atoms' spin on three La, its 3 nearest La (at first 2.44 Å away) move about 0.05 Å outwards.", "Much of the conduction-band bottom lies on La, whose 4f levels r²SCAN misplaces, so the defect's levels are less sure than usual.", "F₂ is taken as no richer than at 1000 K and 1 bar, and all else is at 0 K. With the Fermi level less than 2.24 eV above the valence-band top its energy is below zero, so it would form until it had pushed the Fermi level back.", "HSE06 often makes so wide a gap too narrow, by a few tenths of an eV or, in the widest, by over 2 eV, so levels may lie further from one edge or both than is given, and one just inside the true gap may be missed. The edges' error also passes into the formation energies of charged states, and of those with a shallow or localised carrier.", "The remaining notes are on the crystal's structure and ground state.", "Only estimates put some other structures of this formula higher, so one may still be lower. They rest partly on a stored DFT result in our DFT code's r²SCAN+D4, shifted by a fit to the scale of our DFT code's r²SCAN, and partly on structures that a learned potential relaxed, and DFT didn't."]}, "run_times": {"this_property": ["Our DFT code, r²SCAN single point (6 atoms, 108 k-points): 6 s on 4 vCPUs (AMD EPYC).", "Our DFT code, HSE06 single point (6 atoms, 108 k-points): 20 s on 16 vCPUs (AMD EPYC).", "Our DFT code, r²SCAN single point with band energies (6 atoms, 196 k-points, bands at 4 k-points): 6 s on 4 vCPUs (AMD EPYC).", "Our DFT code, r²SCAN DFPT Γ-point phonons, permittivity and Born charges with their ground state (6 atoms, 196 k-points, further k-points of its own for the field's response): 24 s on 16 vCPUs (AMD EPYC).", "pydefect, finite-size charge corrections, 7 runs: 2 to 3 s each on 4 vCPUs, summing to 16 s.", "Its runs, timed or not, include those on the perfect crystal, and any on an element, but not those behind its hull of competing phases."]}}